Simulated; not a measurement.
{"formula": "C12H8CuN6O7", "space_group": "C2/c", "property": "relaxed structure and formation energy", "method": {"name": "r²SCAN+rVV10", "program": "dft", "known_error": "On molecular and organic crystals with hydrogen in our tests, none with a Hubbard U, it put 14 formation energies 0.1 eV per atom below their measured enthalpies, and made volumes 5% too small, on average. Its competing phases and elements may have used any of our builds. Put on one zero, their energies agreed within 0.13 meV per atom in nine of ten, but about one magnetic run in fifty ended in another state."}, "notes": ["The hull is built from a list of measured and predicted phases of these elements, in the same method. Most of those were relaxed by a learned potential and then loosely by DFT, which in a few left the potential's cell as it was.", "In our tests the cohesive energies of 22 transition metals missed by 0.4 eV per atom on average, and a compound carries its elements' errors in proportion.", "The formation energy leaves out zero-point energy, which matters with so much hydrogen.", "An organic compound can lie far above the hull and still keep, since its bonds change only over high barriers.", "The groups are judged by their atoms' distances, and leave out bonds to metals.", "A label such as C1 counts that element's sites, in the structure's order.", "The formation energy is relative to fcc Cu, graphite, O₂ molecules, N₂ molecules and H₂ molecules.", "Our list of phases has no other structure of this formula, so none was compared.", "r²SCAN binds monovalent Cu in oxides too weakly against divalent Cu and the metal, by about 0.1 eV for each Cu atom in our test against measurement. So it makes Cu₂O unstable against CuO and Cu, though the real one is stable.", "Without a U, the gap in r²SCAN+rVV10 of a compound with moments on an open d shell can be several times too narrow.", "r²SCAN+rVV10 can choose the wrong magnetic order, or give one to a crystal that really has none."], "caution": "Some of these results are doubtful; see the notes after them.", "values": {"formation_energy_eV_per_atom": -0.123, "energy_above_hull_meV_per_atom": 479, "cohesive_energy_eV_per_atom": 4.95, "band_gap_eV": 1.73, "gap_is_direct": false, "least_direct_gap_eV": 1.95, "density_g_per_cm3": 1.96, "volume_Å3_per_atom": 10.26, "magnetic_order": "ferromagnetic", "kind_of_order_is_decided_in_this_method": false, "net_moment_μB_per_formula_unit": 1.0, "covalent_groups_of_non_metals_per_formula_unit": {"C12H8N4O": 1, "NO3": 2}, "dimensions_of_bonding": 1, "is_polar": false, "nearest_neighbours_Å": {"C–H": 1.08, "O–N": 1.23, "C–N": 1.3, "C–O": 1.35, "Cu–N": 1.97}, "neighbours": {"Cu": "4 N (2 at 1.97 and 2 at 2.54 Å) and 2 O at 1.99 Å [CuN₄O₂ octahedron, uneven bonds, angles 77 to 103°; 2 more N at 2.92 Å]", "C1": "1 N at 1.30 Å, 1 O at 1.35 Å and 1 C at 1.45 Å", "C2": "1 N at 1.34 Å and 2 C at 1.39 and 1.45 Å", "C3": "1 H at 1.08 Å, 1 N at 1.33 Å and 1 C at 1.39 Å (N–C–C 122°)", "C4, C5 and C6": "1 H at 1.08 Å and 2 C at 1.39 Å (C–C–C 118 to 119°)", "O1": "2 C at 1.35 Å (102° apart)", "O2 and O4": "1 N at 1.23 Å", "O3": "1 N at 1.30 Å and 1 Cu at 1.99 Å (N–O–Cu 124°)", "N1": "1 C at 1.30 Å, 1 N at 1.38 Å (C–N–N 106°) and 1 Cu at 2.54 Å", "N2": "2 C at 1.33 and 1.34 Å (119° apart) and 1 Cu at 1.97 Å", "N3": "3 O (2 at 1.23 and 1 at 1.30 Å)", "H1, H2, H3 and H4": "1 C at 1.08 Å"}, "lowest_mixture_of_other_formulas": [{"formula": "C3H3O3N3", "space_group": "C2/c", "share_of_atoms": 0.647, "formation_energy_eV_per_atom": -0.711, "structure_is_from": "the Materials Project"}, {"formula": "C", "share_of_atoms": 0.176}, {"formula": "NH4HCO3", "space_group": "Pccn", "share_of_atoms": 0.147, "formation_energy_eV_per_atom": -0.965, "structure_is_from": "the Materials Project"}, {"formula": "Cu", "share_of_atoms": 0.029}], "energy_above_that_mixture_meV_per_atom": 479}, "structure": {"cell": {"a": 13.742, "b": 9.064, "c": 12.082, "beta": 112.01}, "sites": [["Cu", "4a", 0, 0, 0], ["C", "8f", 0.0273, 0.2372, 0.1795], ["C", "8f", 0.067, 0.2927, 0.0922], ["C", "8f", 0.1008, 0.2369, 0.9234], ["C", "8f", 0.1125, 0.4313, 0.1016], ["C", "8f", 0.1489, 0.3725, 0.928], ["C", "8f", 0.1552, 0.4709, 0.0185], ["O", "4e", 0, 0.3304, 0.25], ["O", "8f", 0.1427, 0.2177, 0.6881], ["O", "8f", 0.1456, 0.074, 0.5434], ["O", "8f", 0.2203, 0.2912, 0.3601], ["N", "8f", 0.0174, 0.0995, 0.2034], ["N", "8f", 0.0614, 0.1977, 0.0046], ["N", "8f", 0.19, 0.1699, 0.6268], ["H", "8f", 0.0939, 0.157, 0.8541], ["H", "8f", 0.1155, 0.5049, 0.1733], ["H", "8f", 0.1827, 0.3981, 0.8626], ["H", "8f", 0.1945, 0.4243, 0.524]], "relaxed_in": "r²SCAN+rVV10", "before_relaxation": {"source": "a measured one from the Crystallography Open Database", "space_group": "C2/c", "cell": {"a": 13.93, "b": 9.227, "c": 12.186, "beta": 111.25}, "sites": [["Cu", "4a", 0, 0, 0], ["C", "8f", 0.0279, 0.2349, 0.1806], ["C", "8f", 0.0678, 0.2903, 0.0927], ["C", "8f", 0.1012, 0.2358, 0.9254], ["C", "8f", 0.1113, 0.4261, 0.1002], ["C", "8f", 0.1471, 0.3689, 0.9285], ["C", "8f", 0.1526, 0.4654, 0.017], ["O", "4e", 0, 0.3276, 0.25], ["O", "8f", 0.1374, 0.2132, 0.6845], ["O", "8f", 0.1423, 0.0744, 0.5427], ["O", "8f", 0.2264, 0.2969, 0.3591], ["N", "8f", 0.0183, 0.1004, 0.2035], ["N", "8f", 0.0624, 0.1959, 0.0065], ["N", "8f", 0.1854, 0.165, 0.6259], ["H", "8f", 0.097, 0.1717, 0.8649], ["H", "8f", 0.1128, 0.4898, 0.1599], ["H", "8f", 0.1741, 0.3934, 0.8714], ["H", "8f", 0.1835, 0.4445, 0.5207]]}}, "measured": ["Measured at an unlisted temperature: a = 13.930 Å, b = 9.227 Å, c = 12.186 Å and β = 111.25° (Inorganic Chemistry, 2002; COD 4317780). The relaxed volume is 4.4% smaller. In the measured cell, the relaxed fractional coordinates put every atom but H within 0.11 Å of its measured place, and every H within 0.24 Å. A measured place of H is often rough, above all where it was found with X-rays, which hardly see H and put it too near the atom that it is bonded to."], "notes_on_the_results": {"notes": ["DFT reaches this structure both by itself and after a learned potential has taken the relaxation's first steps. No distortion of lower symmetry was looked for, except any that an order of spins or orbitals brings, so the crystal may be unstable against one.", "The lowest orders that were compared lie within 1 meV per magnetic atom of each other, so in this method the crystal would order only below about 10 K, if at all, unless other pairs of spins couple more strongly.", "The strongest bonds, judged by their lengths, form chains, and the shortest contact between those is H–H at 2.30 Å. Between atoms other than H it is C–O at 2.77 Å.", "The magnetic order is undecided, since the lowest states are too close to rank with confidence.", "The band gap runs from the top of the valence bands at the zone-boundary point k = (0.5, 0.5, 0) in the majority spin to the bottom of the conduction bands at the zone-boundary point k = (1, 0, 0) in the other. The least direct gap within one spin lies at the zone-boundary point k = (1, 0, 0). Here k is in the reciprocal axes of the conventional cell."]}, "run_times": {"relaxation_and_ground_state": ["The learned potential PET-MAD, first guess at the structure, which DFT may not use (68 atoms): 21 s on 4 vCPUs (Intel Xeon).", "r²SCAN+rVV10 single point, 14 runs: from 9 s (68 atoms, 15 k-points, light settings) to 42 s (136 atoms, 9 k-points, spin-polarised, light settings) on 16 vCPUs (AMD EPYC), summing to 4.8 min.", "r²SCAN+rVV10 relaxation, 4 runs (68 atoms, spin-polarised): from 41 s to 56 s (both of those: 63 k-points, 2 steps) on 16 vCPUs, summing to 3.2 min.", "r²SCAN+rVV10 single point with band energies, 2 runs (68 atoms, 63 k-points, spin-polarised): 59 s (bands at 46 k-points) and 61 s (bands at 61 k-points) on 16 vCPUs (AMD EPYC).", "Together these used 2.7 vCPU-hours."]}}